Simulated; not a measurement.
{"property": "core-level binding energies and their shifts (XPS)", "surface": "hydroxylated α-Al₂O₃(0001), with 15.3 bridging OH per nm²", "species": "What this step leaves on the surface.", "step": "First ligand exchange, on hydroxylated α-Al₂O₃(0001), with 15.3 bridging OH per nm²: Si₂H₆ binds at O–H and loses SiH₃ as SiH₄", "equation": "O–H* + Si₂H₆ → O–SiH₃* + SiH₄", "notation": "A star marks what is bound to the surface. SiH₃ is silyl.", "molecules": ["Si₂H₆, disilane", "SiH₄, silane"], "structure_from": "r²SCAN+rVV10 in our DFT code relaxed it, after a search with a learned potential. In that functional the step's energy is -1.13 eV, where a negative one is downhill. That doesn't show that the step occurs, and the product may have lower forms.", "series": ["Core levels after a step on several surfaces: Si₂H₆ binds at X–H and loses SiH₃ as SiH₄, changing the surface", "Core levels after a step on hydroxylated α-Al₂O₃(0001), with 15.3 bridging OH per nm²: SiH₃L binds at O–H and loses L as HL, changing the ligand L", "Core levels after a step on hydroxylated α-Al₂O₃(0001), with 15.3 bridging OH per nm²: a precursor of Si binds at O–H and loses SiH₃ as SiH₄, changing the rest of the precursor"], "slab": "The slab was cut from the bulk crystal, with 4 Al–O₃–Al layers, of which the lowest is held. Each outer Al was replaced by three H. Its back is bare and relaxed. Here its cell has 49 Al, 84 O, 23 H and Si in all, on 1.37 nm², which makes 0.73 of the added species per nm².", "definition": "A binding energy is the energy that takes one electron out of that atom's core shell, with the other electrons relaxed and the nuclei held, as in the main line of an X-ray photoelectron spectrum (XPS). It counts from the clean face's vacuum level, with the substrate's own lines held where they are on the clean face, as spectra are aligned in practice. A measured spectrum counts from the sample's Fermi level, and so lies several eV lower, so it's the distances between the lines here, the substrate's included, that compare with one. A shift is this line less the other, so that a positive one is a higher binding energy. Its initial-state part is the change in the depth of the shell's Kohn–Sham level without a hole, and its final-state part is the rest, which is negative where the hole is better screened. Satellites, multiplets and vibrations are left out.", "method": "Plane-wave PAW DFT in VASP 6.6.1, in r²SCAN, HSE06 and PBEsol, all on that one structure, with a cutoff of 450 eV, real-space projectors, Gaussian smearing of 0.05 eV, the Γ point, and the Coulomb kernel cut off across the vacuum. The PAW files are Al_GW, O, H and Si_GW. Each energy is the difference of two self-consistent total energies, with and without the hole (ΔSCF). The hole is spherical and has no spin, and the rest of the core is frozen. The runs have no spin. The electron leaves the slab. Our own classical correction turns the thin slab, with a hole in every cell, into a thick solid with one hole. It treats the hole as a charge in a layered dielectric (after Komsa and Pasquarello, Phys. Rev. Lett. 110, 095505, 2013), whose permittivity is the slab's own answer to a field in r²SCAN. With a hole the bands' fillings are held, with few or no empty bands, so VASP's warnings of too few bands and of their order are expected. The energy is minimised until a step gains under 3 meV, or for at most 16 steps (twice, if those still gain over 30), in PBEsol from the ground state's orbitals, and then in each other functional from the last one's. That aims at the state which grows out of the ground state, though where the hole pulls an empty level down, electrons can drift into it. Charges are Bader's, from critic2, and count the hole's own. They're only a rough guide to a shift, since a hole makes its atom's basin swell, and the border between two atoms of one element moves easily. So a species' gain of Bader electrons overstates what the hole draws from the slab, most of all where its atom is bonded to the surface. A bond here is a distance within about 0.4 Å of the sum of two covalent radii. For H that is 0.3 Å, so a line's fragment may be named without an H that bridges to the surface.", "scale": "The calculation gives only differences, so each functional is made to match one measured line of each element, which no shift depends on: Si 2p3/2 at 107.1 eV in SiH4 gas (our estimate from the 107.3 eV that Ozaki et al., 2016 give for Si 2p, which we take for the doublet's centre); O 1s at 539.9 eV in H2O gas (as given by Ozaki et al., 2016); Al 2p3/2 at 72.7 eV from the Fermi level in aluminium (as given by Preobrajenski et al., 2021), with HSE06 made to match r²SCAN on AlCl3 gas instead. ", "known_errors": "Our lab check was on OH, water and small molecules on oxides, half of them on TiO₂. r²SCAN missed 14 measured shifts between two lines of one element in one sample by 0.30 eV on average, or 11% of their mean size (HSE06 by 0.31 eV and PBEsol by 0.29 eV), and by 1.1 at most, and had the right sign in 14 of the 14 of 0.2 eV or more. It missed 4 distances between lines of unlike elements by 0.34 eV on average, or 0.16% (HSE06 by 0.26 eV and PBEsol by 0.53 eV), and by 0.5 at most. That met our own marks. It had no case like this one, with such a species on this sort of substrate, so these values' errors may be larger. The scale of Al is set in a metallic crystal, and carries over to other materials less well. On such scales r²SCAN's binding energies of gases were off from measurements by -0.1 to +0.1 eV for Sn, -1.2 to -0.3 eV for Ti, -1.1 to -0.3 eV for Cr, +0.3 to +0.4 eV for Fe and +0.2 to +0.9 eV for Co (at most 0.3%), and no other element was tested. A distance between such a line and another element's has that error too, and shifts between like compounds should be surer. On the molecules by which we chose the PAW files, r²SCAN's shifts differed on average from those of all-electron PySCF, whose whole core relaxes, by 0.18 eV for Si (7%; 6 molecules; 0.11 eV in the final-state part alone), 0.03 eV for O (2%; 8 molecules; 0.05 eV in the final-state part alone) and 0.15 eV for Al (6%; 6 molecules; 0.09 eV in the final-state part alone). In tests on a few insulators and semiconductors, a line moved by 0.03 eV on average and 0.16 at most with the holes twice as far apart, at the same coverage (21 holes, in PBEsol); by 0.03 eV on average and 0.10 at most with a thicker slab (9 holes, in PBEsol); by 0.01 eV on average and 0.08 at most with a finer k-mesh (15 holes, in PBEsol); by 0.03 eV on average and 0.13 at most with a cutoff of 600 eV and exact projectors (9 holes, in r²SCAN). Between our thin slabs of one compound, the distance of the substrate's own lines from each other varies by up to about 0.4 eV (0.7 in SrTiO₃). No shift of a surface species from a free molecule was checked against measurements, and such a one also has the error of the face's vacuum level. The lines are for this coverage, and include the field of the species in the other cells. In three PBEsol tests outside metals, a quarter of the coverage moved a line by 0.14 to 0.37 eV, or 14 to 27% of the species' change to the vacuum level. A line also depends on its structure: bonds 0.02 Å shorter moved one molecule's Hf 4f by 0.22 eV.", "substrate": {"about": "Its own lines are of a hole on one atom near the clean slab's middle, which is only 4 Å under its outermost atoms, moved by their initial-state shifts to the mean of that element's atoms there.", "binding_energy_eV": {"Al 2p3/2": {"r²SCAN": 77.52, "HSE06": 77.42, "PBEsol": 77.28}, "O 1s": {"r²SCAN": 534.24, "HSE06": 534.16, "PBEsol": 534.34}}, "standard_deviation_of_those_atoms'_levels_in_r²SCAN_eV": {"Al": 0.13, "O": 0.04}, "electronic_permittivity_in_the_slab's_middle_in_r²SCAN": 3.1, "change_of_the_vacuum_level_from_the_clean_face's_in_r²SCAN_eV": 0.27}, "lines": [{"line": "Si 2p3/2", "atom": "Si1", "which_is": "Si in SiH3, bonded to 3 H, and to O of the surface", "atoms_like_it_with_itself": 1, "bond_lengths_ang": {"H": [1.49, 1.49, 1.49], "surface O": [1.63]}, "height_over_the_clean_face's_outermost_heavy_atom_ang": 1.7, "binding_energy_eV": {"r²SCAN": 105.59, "HSE06": 105.6, "PBEsol": 105.5}, "shifts": [{"from": "free Si2H6's Si bonded to 3 H and Si", "eV": {"r²SCAN": -0.99, "HSE06": -0.99, "PBEsol": -1.12}, "initial-state_part_in_r²SCAN_eV": -0.35, "final-state_part_in_r²SCAN_eV": -0.64}], "in_r²SCAN": {"bader_charge_without_and_with_the_hole_e": [2.81, 2.25], "species'_gain_of_bader_electrons_with_the_hole": 0.31, "correction_for_the_hole's_images_already_included_eV": 2.39}}, {"line": "O 1s", "atom": "O2", "which_is": "surface O bonded to 2 Al, and to Si of the species", "atoms_like_it_with_itself": 1, "bond_lengths_ang": {"Al": [1.84, 2.0], "species Si": [1.63]}, "hydrogen_bonds": ["accepted from O, 2.22 Å from the H"], "height_over_the_clean_face's_outermost_heavy_atom_ang": 0.1, "binding_energy_eV": {"r²SCAN": 535.36, "HSE06": 535.26, "PBEsol": 535.42}, "shifts": [{"from": "the substrate's own line", "eV": {"r²SCAN": 1.12, "HSE06": 1.11, "PBEsol": 1.08}, "initial-state_part_in_r²SCAN_eV": 0.72, "final-state_part_in_r²SCAN_eV": 0.4}], "in_r²SCAN": {"bader_charge_without_and_with_the_hole_e": [-1.64, -0.94], "correction_for_the_hole's_images_already_included_eV": 2.24}}], "agreement_of_the_functionals": {"shifts_whose_sign_they_agree_on": 2, "shifts_whose_sign_they_disagree_on": 0, "their_mean_span": "0.08 eV, or 8% of the shifts' mean size"}, "clean_face's_top_atoms'_binding_energies_in_r²SCAN_eV": ["O bonded to H and 2 Al, 0.0 Å deep: 535.89", "O bonded to 4 Al, 2.2 Å deep: 534.48"], "structure": {"about": "In Å, with z along the outward normal. The atoms with lines are numbered, and the rest of the species and the slab's nearest atoms follow.", "cell_ang": [[12.576, 0.0, 0.0], [-6.288, 10.891, 0.0], [0.0, 0.0, 19.0]], "atoms": ["Si1 0.00 0.00 0.00", "O2 0.00 -0.03 -1.62", "H -0.41 -1.31 0.57", "H 1.33 0.31 0.59", "H -0.96 0.99 0.54", "H -0.77 -2.33 -0.84", "Al 1.10 1.08 -2.61", "Al 0.21 -1.54 -2.91", "H 2.81 0.78 -0.86", "H -1.73 2.42 -0.85", "H -2.21 0.17 -1.72", "O 1.58 -2.07 -1.69", "O 1.37 -0.37 -3.84", "O -0.96 -2.50 -1.77", "O 0.68 2.59 -1.68", "O 2.65 0.61 -1.78", "O -1.87 2.16 -1.76", "H 2.33 -1.44 -1.66", "O -0.28 1.54 -3.85", "O -1.37 -1.07 -3.84", "O -2.91 -0.49 -1.70", "Al -2.51 -2.02 -2.60", "Al -0.69 3.14 -2.93", "H -4.16 1.23 -0.88", "Al -1.59 0.55 -4.71", "H 1.44 3.20 -1.65"]}, "run_times": ["the ground state of a slab in VASP, in PBEsol and then r²SCAN and then HSE06, with its answer to a field (157 atoms): 2,212 s on 16 vCPUs (AMD EPYC).", "a core hole of a slab in VASP, in PBEsol and then r²SCAN and then HSE06, 2 runs (157 atoms): 990 to 1,043 s each on 16 vCPUs (AMD EPYC)."]}